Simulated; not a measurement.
{"formula": "MgHg3S4", "space_group": "P-43m", "property": "point defect", "of": {"defect": "F on S's site"}, "method": {"name": "r²SCAN+rVV10 supercell at one k-point, searched from several starting structures in PBEsol, corrected for its size, and set against HSE06's band edges", "program": "VASP 6.6.1, with our DFT code for the band edges and the permittivity, and pydefect 0.10.1 for the correction"}, "notes": ["Charges from +1 to −1 were calculated, in a supercell of 48 atoms whose images lie 10.1 Å apart. There, at one mean-value k-point, away from Γ, VASP relaxed twelve defect structures with PBEsol, and then, with r²SCAN+rVV10, the best at each charge that the defect held. A relaxation stops, often at its first step in the second functional, once it is predicted to gain under 4 meV more in the first or 8 meV in the second, and that gain is counted. One that runs out of steps may have up to 50 meV left. The size correction (after Kumagai and Oba) uses a static permittivity of 16.6.", "Only the nearest neighbours are listed, so longer bonds may be left out.", "The remaining notes are on the crystal's structure and ground state.", "Without spin–orbit coupling, a narrow gap in r²SCAN+rVV10 of a compound of Sb, Te, Hg or Tl can be too wide as well as too narrow."], "caution": "Some of these results are doubtful; see the notes after them.", "values": {"host_band_gap_eV": 1.37, "stable_charges": [1, 0], "transition_levels": [{"charges": "+1/0", "above_valence_band_eV": 1.36, "below_conduction_band_eV": 0.01, "kind": "shallow donor"}], "formation_energy_with_fermi_level_at_valence_band_top_eV": {"+1": 0.36, "0": 1.72, "-1": 3.1}, "formation_energy_with_fermi_level_in_mid_gap_eV": 1.05, "growth_for_these_energies": {"favours_the_defect": "most", "chemical_potentials_from_elements_at_0_K_eV": {"F": -4.35, "S": -0.48}, "in_equilibrium_with": ["the phases into which the crystal would decompose, in its place", "elemental Hg", "solid HgS from the Materials Project", "solid MgS from the Materials Project", "solid MgF₂ from the Materials Project"]}}, "structure": {"cell": {"a": 5.83}, "sites": [["Mg", "1a", 0, 0, 0], ["Hg", "3c", 0, 0.5, 0.5], ["S", "4e", 0.2422, 0.2422, 0.2422]], "relaxed_in": "r²SCAN+rVV10", "starting_structure": "a calculated one from the Alexandria database"}, "ground_state": {"method": "r²SCAN+rVV10", "program": "our DFT code", "energy_above_hull_meV_per_atom": 54, "magnetic_order": "none"}, "notes_on_the_results": {"notes": ["Aligned by the mean electrostatic potential, HSE06's valence-band top lies 0.35 eV below r²SCAN+rVV10's, and its conduction-band bottom 0.26 eV above r²SCAN+rVV10's, whose gap is 0.76 eV with the supercell's settings. These values leave out spin–orbit coupling, which narrows the ground state's gap by 0.03 eV. Unless it is said below, a deep level stays put while those edges move, so its depth changes by that edge's shift.", "The level (+1/0) is shallow: no deeper state of its electron was found by a search that began in PBEsol, and a hydrogen-like model with a calculated band mass of 0.12 free-electron masses binds it by under 0.01 eV. No negative state was found to be stable in the gap (though −1 misses by under 0.01 eV).", "At a charge of +1, it has 1 Mg at 1.84 Å, where S had 1 Mg at 2.45 Å and 3 Hg at 2.55 Å (of which 3 Hg are now 2.87 to 3.18 Å away), and lies 0.3 Å off the site.", "At a charge of −1 it or the atoms near it can rearrange, but the best such structure that was found misses being stable by 0.00 eV where it comes nearest: it has 1 Mg at 1.83 Å and 1 Hg at 2.48 Å, where S had 1 Mg at 2.45 Å and 3 Hg at 2.55 Å (of which 2 Hg are now 2.99 Å away), and lies 1.4 Å off the site, and 2 Hg atoms have moved 0.7 to 0.8 Å towards the defect's site.", "These energies put the crystal 54 meV per atom above its competing phases of other formulas, so it is taken as level with them, which narrows the chemical potentials' range or fixes them.", "F₂ is taken as no richer than at 1000 K and 1 bar, and all else is at 0 K. No growth is in equilibrium with so unstable a crystal. Its own atoms' chemical potentials are on average 0.05 eV higher than those that are used, and one element's may be many times that, which would shift the formation energies, but not the levels."], "on_the_method": {"known_error": "Twenty donors' levels were 0.15 eV from measured ones on average, but the seven deeper than 0.1 eV were 0.4 off and the worst 1.4; formation energies were 0.5 eV off for Schottky and Frenkel pairs, nearly all in halides, and a like calculation of neutral oxygen vacancies was 0.8 eV off."}}, "run_times": {"this_property": ["Our DFT code, r²SCAN single point, 2 runs (8 atoms): 7 s (54 k-points) and 13 s (256 k-points) on 4 vCPUs (Intel Xeon).", "Our DFT code, r²SCAN single point with band energies, 2 runs (8 atoms, 108 k-points): 5 s (bands at 3 k-points) and 9 s (bands at 51 k-points) on 4 vCPUs.", "Our DFT code, HSE06 single point (8 atoms, 5×5×5 k-mesh): 22 s on 16 vCPUs (AMD EPYC).", "Our DFT code, r²SCAN single point with band energies (8 atoms, 5×5×5 k-mesh, bands at 4 k-points): 6 s on 4 vCPUs (AMD EPYC).", "Our DFT code, r²SCAN DFPT Γ-point phonons, permittivity and Born charges with their ground state (8 atoms, 108 k-points, 9×9×9 k-mesh for the density and further k-points of its own for the field's response): 50 s on 16 vCPUs (AMD EPYC).", "pydefect, finite-size charge corrections, 14 runs: 2 to 3 s each on 4 vCPUs, summing to 35 s.", "Its runs, timed or not, include those on the perfect crystal, and any on an element, but not those behind its hull of competing phases."]}}